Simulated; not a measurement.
{"formula": "SrLaMnTiO6", "space_group": "P2/c", "property": "Bader charges", "method": {"name": "r²SCAN+U (U = 1.7 eV on Mn and 1.4 eV on Ti), with Bader's analysis of the density", "program": "our DFT code", "known_error": "In our tests on over 100 crystals, our DFT code's and VASP's mean charges of an element differed by 0.01 e in the median, and by about 0.3 e at most, in perchlorates, where our DFT code's match a calculation with all the electrons."}, "notes": ["Sites are numbered by element in the order of the structure's list, and are given only where an element's atoms differ by 0.05 e or more.", "A Bader charge is not an oxidation state: in a salt it's usually smaller, and in an alloy it also counts how the atoms share the space.", "Our own script averages the atoms' charges, and gives any maximum of the density on a bond between two like atoms of a non-metal or metalloid to those atoms.", "Electrons between the atoms, as in an electride, count as an atom's unless the density has a maximum there.", "The remaining notes are on the crystal's structure and ground state.", "r²SCAN+U can choose the wrong magnetic order, or give one to a crystal that really has none."], "caution": "The crystal's structure or ground state is in some doubt; see the notes after the results.", "values": {"mean_charges_e": {"Sr": 1.62, "La": 2.16, "Mn": 1.8, "Ti": 2.37, "O": -1.32}, "charges_of_unlike_sites_e": {"O1": -1.32, "O2": -1.34, "O3": -1.32, "O4": -1.35, "O5": -1.33, "O6": -1.33, "O7": -1.34, "O8": -1.28}, "mean_basin_volumes_Å3": {"Sr": 15.5, "La": 17.5, "Mn": 7.4, "Ti": 6.7, "O": 12.2}}, "structure": {"cell": {"a": 7.858, "b": 11.044, "c": 5.53, "beta": 90.42}, "sites": [["Sr", "2e", 0, 0.1251, 0.25], ["Sr", "2f", 0.5, 0.1278, 0.25], ["La", "2e", 0, 0.6228, 0.25], ["La", "2f", 0.5, 0.6246, 0.25], ["Mn", "4g", 0.2507, 0.3744, 0.247], ["Ti", "4g", 0.2493, 0.1243, 0.756], ["O", "2e", 0, 0.3939, 0.25], ["O", "2e", 0, 0.8869, 0.25], ["O", "2f", 0.5, 0.366, 0.25], ["O", "2f", 0.5, 0.8579, 0.25], ["O", "4g", 0.2367, 0.2315, 0.0282], ["O", "4g", 0.2366, 0.2695, 0.551], ["O", "4g", 0.263, 0.016, 0.4722], ["O", "4g", 0.2634, 0.4809, 0.9562]], "relaxed_in": "r²SCAN+U (U = 1.7 eV on Mn and 1.4 eV on Ti)", "starting_structure": "a calculated one from the Materials Project"}, "ground_state": {"method": "r²SCAN+U", "program": "our DFT code", "energy_above_hull_meV_per_atom": 10, "magnetic_order": "ferromagnetic", "kind_of_order_is_decided_in_this_method": false}, "notes_on_the_results": {"notes": ["The remaining notes are on the crystal's structure and ground state.", "Learned potentials relaxed some other structures of this formula and put them higher, and DFT didn't calculate them, so one may still be lower.", "The magnetic order is undecided, since the lowest states are too close to rank with confidence.", "The ground state's Fermi level lies about 1.6 eV above a gap of about 0.4 eV, with 4 electrons between them for every 40 atoms.", "The crystal comes out as a metal with its U, which suits insulators: a U favours moments, and an order of charges or orbitals that would open a gap can be missed."]}, "run_times": {"this_property": ["Our DFT code, r²SCAN+U single point with Bader charges (40 atoms, 216 k-points, spin-polarised): 5.6 min on 16 vCPUs (Intel Xeon)."]}}